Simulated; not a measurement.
{"formula": "CuMn2O5", "space_group": "C2/c", "property": "relaxed structure and formation energy", "method": {"name": "r²SCAN+U (U = 3 eV on Cu and 1.7 eV on Mn)", "program": "dft", "known_error": "On oxides, oxysalts and halides of mono- and divalent Cu in our tests, each left out of the fit of its elements' energies, it missed measured formation enthalpies by 0.02 eV per atom on average. Its competing phases and elements may have used one too. Put on one zero, their energies agreed within 0.13 meV per atom in nine of ten, but about one magnetic run in fifty ended in another state."}, "notes": ["A learned potential took the relaxation's first steps, and DFT finished it. No distortion of lower symmetry was looked for, except any that an order of spins or orbitals brings, so the crystal may be unstable against one.", "The hull is built from a list of measured and predicted phases of these elements, in the same method. Most of those were relaxed by a learned potential and then loosely by DFT, which in a few left the potential's cell as it was.", "The energies of the metals with a U, and of O₂, F₂ and Cl₂, each have a shift that is fitted to measured formation enthalpies.", "A label such as O1 counts that element's sites, in the structure's order.", "The formation energy is relative to Cu's fitted energy, Mn's fitted energy and O₂'s fitted energy.", "Our list of phases has no other structure of this formula, so none was compared.", "In our tests on ten oxides and oxychlorides of divalent Cu, the gap in r²SCAN with a U missed measured ones by 0.4 eV on average, and was from 1.0 too narrow to 0.4 too wide.", "r²SCAN+U can choose the wrong magnetic order, or give one to a crystal that really has none.", "Where Cu is beyond divalent, the gap and the moments can be false: r²SCAN with a U gave both to LaCuO₃, whose films are paramagnetic metals (Wang et al., arXiv:2504.07369, 2025)."], "caution": "Some of these results are doubtful; see the notes after them.", "values": {"formation_energy_eV_per_atom": -1.498, "energy_above_hull_meV_per_atom": 82, "band_gap_eV": 1.02, "gap_is_direct": false, "least_direct_gap_eV": 1.03, "density_g_per_cm3": 5.44, "volume_Å3_per_atom": 9.66, "magnetic_order": "ferrimagnetic", "kind_of_order_is_decided_in_this_method": true, "net_moment_μB_per_formula_unit": 5.0, "dimensions_of_bonding": 3, "is_polar": false, "nearest_neighbours_Å": {"Cu–O": 1.79, "Mn–O": 1.8}, "neighbours": {"Cu": "6 O (2 at 1.79, 2 at 2.36 and 2 at 2.41 Å, the nearest two 180° apart) [2 more O at 2.84 Å]", "Mn": "6 O at 1.80 to 1.97 Å [MnO₆ octahedron, angles 78 to 101°]", "O1": "2 Mn at 1.91 Å (133° apart) and 2 Cu at 2.36 Å", "O2": "1 Cu at 1.79 Å and 2 Mn at 1.80 and 1.92 Å", "O3": "3 Mn (1 at 1.88, 1 at 1.96 and 1 at 1.97 Å) and 1 Cu at 2.41 Å"}, "shortest_distances_of_other_pairs_Å": {"Mn–Mn": 2.88, "Cu–Mn": 3.02, "Cu–Cu": 3.41}, "lowest_mixture_of_other_formulas": [{"formula": "MnO2", "space_group": "P4_2/mnm", "share_of_atoms": 0.75, "formation_energy_eV_per_atom": -1.836, "structure_is_from": "the Materials Project"}, {"formula": "CuO", "space_group": "C2/c", "share_of_atoms": 0.25, "formation_energy_eV_per_atom": -0.813, "structure_is_from": "the Materials Project"}], "energy_above_that_mixture_meV_per_atom": 82}, "structure": {"cell": {"a": 10.372, "b": 4.804, "c": 6.82, "beta": 114.51}, "sites": [["Cu", "4a", 0, 0, 0], ["Mn", "8f", 0.1855, 0.4991, 0.3822], ["O", "4e", 0, 0.339, 0.25], ["O", "8f", 0.1345, 0.1621, 0.9398], ["O", "8f", 0.1979, 0.3176, 0.6338]], "relaxed_in": "r²SCAN+U (U = 3 eV on Cu and 1.7 eV on Mn)", "before_relaxation": {"source": "a calculated one from the Open Quantum Materials Database", "space_group": "C2/c", "cell": {"a": 10.356, "b": 4.824, "c": 6.88, "beta": 114.14}, "sites": [["Cu", "4a", 0, 0, 0], ["Mn", "8f", 0.185, 0.497, 0.3804], ["O", "4e", 0, 0.3303, 0.25], ["O", "8f", 0.1335, 0.1592, 0.9371], ["O", "8f", 0.1939, 0.3155, 0.6324]]}}, "notes_on_the_results": {"notes": ["Through its 6 O, Cu shares edges with 4 Mn, and corners with 2 Cu (Cu–O–Cu 93°) and 6 Mn. Through its 6 O, Mn shares edges with 2 Cu and 2 Mn, and corners with 3 Cu and 5 Mn (Mn–O–Mn 125 to 133°).", "The relaxed crystal is itself among the listed phases, one from OQMD.", "Occupations of the d shells' natural orbitals, out of 1 for each spin, with U = 3 eV on Cu and 1.7 eV on Mn: Cu, majority 1.00 × 2, 0.99 × 2, 0.97 and minority 1.00, 0.99 × 2, 0.98, 0.35; Mn, majority 0.99 × 2, 0.98, 0.52, 0.49 and minority 0.32, 0.30, 0.13, 0.12 × 2.", "The electrons with a U may settle in several states, and this is the lowest that a search found in this cell.", "The band gap is indirect, from a point near k = (0.92, 0.33, −0.07) to a point near k = (0, 0.53, 0). At their nearest, the two edges' k-points lie 0.21 Å⁻¹ apart. Both edges of the gap belong to the majority spin. The least direct gap within one spin lies at a point near k = (0, 0.53, 0). Here k is in the reciprocal axes of the conventional cell."]}, "run_times": {"relaxation_and_ground_state": ["The learned potential PET-OMat, first guess at the structure, which DFT may not use (16 atoms): 9 s on 4 vCPUs (Intel Xeon).", "r²SCAN+U single point, 6 runs (16 atoms): from 9 s (120 k-points, light settings) to 52 s (240 k-points, spin-polarised) on 4 vCPUs, summing to 1.8 min.", "r²SCAN+U single point, 23 runs (spin-polarised): from 9 s (16 atoms, 120 k-points, light settings) to 33 s (32 atoms, 72 k-points, light settings) on 16 vCPUs (AMD EPYC), summing to 7.2 min.", "r²SCAN+U search for the lowest filling of the orbitals, 2 runs (16 atoms, 18 k-points, spin-polarised, light settings): 14 to 16 s each on 4 vCPUs (AMD EPYC).", "r²SCAN+U relaxation, 2 runs (spin-polarised, 6 steps): 49 s (32 atoms, 36 k-points) and 90 s (16 atoms, 120 k-points) on 4 vCPUs (Intel Xeon).", "r²SCAN+U relaxation (16 atoms, 120 k-points, spin-polarised, 6 steps): 23 s on 16 vCPUs (AMD EPYC).", "r²SCAN+U single point with band energies, 3 runs (16 atoms, 240 k-points, spin-polarised): from 10 s (bands at 29 k-points) to 65 s (bands at 142 k-points) on 16 vCPUs (AMD EPYC), summing to 95 s.", "Together these used 2.8 vCPU-hours."]}}